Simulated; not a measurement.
{"formula": "Ni2ZrSn", "space_group": "Fm-3m", "property": "relaxed structure and ground state", "method": {"name": "B3LYP", "program": "dft", "in_general": "The crystal is relaxed with density functional theory in a plane-wave PAW code, using B3LYP, a hybrid functional that was fitted to molecules, with a fifth of exact exchange, with spin. DFT starts from a learned potential's guess (PET-MAD or PET-OMat) where that lies near the starting structure, and from the starting structure too where the guess goes far. A few collinear magnetic orders are tried wherever a moment survives, and the relaxation keeps the starting symmetry unless such an order lowers it. All this is at 0 K, for perfectly ordered crystals, without zero-point energy, spin–orbit coupling, a Hubbard U or long-range dispersion forces. Here r²SCAN relaxes each crystal first and searches its magnetic orders. B3LYP then relaxes it again on a coarser k-mesh, and its energy is corrected to the usual mesh by the change that r²SCAN shows between the two. In HSE06, where we tested it, that leaves an error of about 2 meV per atom in an insulator, and up to 20 in a metal. Where both functionals give a crystal no moments and a gap of over 0.15 eV, and r²SCAN shows that the coarser mesh displaces its structure, that is corrected in the same way.", "caveats": ["Elemental Ni's magnetic order and energy are in doubt, since its d orbitals have several states. In our tests in HSE06, a ferromagnet of lower symmetry lay 0.05 eV per atom below the cubic one that was compared."]}, "notes": ["B3LYP began from r²SCAN's result, and ran on a coarser k-mesh. Its energy is corrected to the usual mesh by the change that r²SCAN shows between the two, which in a metal leaves it uncertain by 5 to 20 meV per atom.", "Elemental Ni's magnetic order and energy are in doubt, since its d orbitals have several states. In our tests in HSE06, a ferromagnet of lower symmetry lay 0.05 eV per atom below the cubic one that was compared."], "structure": {"cell": {"a": 6.337}, "sites": [["Ni", "8c", 0.25, 0.25, 0.25], ["Zr", "4a", 0, 0, 0], ["Sn", "4b", 0.5, 0.5, 0.5]], "relaxed_in": "B3LYP", "starting_structure": "a measured one from the Crystallography Open Database", "before_relaxation": {"space_group": "Fm-3m", "cell": {"a": 6.276}, "sites": [["Ni", "8c", 0.25, 0.25, 0.25], ["Zr", "4a", 0, 0, 0], ["Sn", "4b", 0.5, 0.5, 0.5]]}}, "values": {"volume_Å3_per_atom": 15.91, "density_g_per_cm3": 8.54, "formation_energy_eV_per_atom": -0.507, "band_gap_eV": 0.0, "magnetic_order": "none"}, "measured": ["Measured at an unlisted temperature: a = 6.276 Å (Journal of Magnetism and Magnetic Materials 30, 374, 1983; COD 1539558). The relaxed volume is 2.9% larger."], "notes_on_the_results": {"notes": ["Relaxed Ni₂ZrSn: space group Fm-3m, 4 atoms in the primitive cell, 15.91 Å³ per atom, 8.54 g/cm³", "Neighbours: Ni has 4 Sn at 2.74 Å, 4 Zr at 2.74 Å and 6 Ni at 3.17 Å. Zr has 8 Ni at 2.74 Å and 6 Sn at 3.17 Å. Sn has 8 Ni at 2.74 Å and 6 Zr at 3.17 Å.", "Formation energy: −0.507 eV per atom, from ferromagnetic fcc Ni (space group Fm-3m), hcp Zr (space group P6_3/mmc) and grey Sn (space group Fd-3m).", "Magnetism: no moments. No lower state with moments came from a search in r²SCAN, or from a start with high spins in B3LYP.", "r²SCAN had relaxed the crystal to 15.36 Å³ per atom.", "Band gap (B3LYP): none, so it is a metal."]}, "run_times": {"this_calculation": ["r²SCAN single point, 6 runs (4 atoms): from 2 s (7×7×7 k-mesh) to 4 s (15×15×15 k-mesh) on 4 vCPUs (AMD EPYC), summing to 18 s.", "r²SCAN relaxation, 2 runs (4 atoms): 4 s (9×9×9 k-mesh, 5 steps) and 7 s (15×15×15 k-mesh, 4 steps) on 4 vCPUs (AMD EPYC).", "B3LYP single point, 3 runs (4 atoms, 7×7×7 k-mesh): from 47 s to 2.0 min (both of those: spin-polarised) on 16 vCPUs (AMD EPYC), summing to 3.6 min.", "B3LYP relaxation (4 atoms, 7×7×7 k-mesh, 5 steps): 2.1 min on 16 vCPUs (Intel Xeon).", "Together these used 93 vCPU-minutes."]}}